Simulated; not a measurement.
{"formula": "LaRhSi3", "space_group": "I4mm", "property": "phonon-limited electrical resistivity", "method": {"name": "Harmonic phonons and their coupling to the electrons by linear response in r²SCAN, without spin–orbit coupling, and then the Boltzmann equation, whose result our own script scales to the converged plasma energy", "program": "dft", "known_error": "In our tests it gave 0.35 to 1.6 times the measured resistivities of 37 compounds, and typically 0.85 times."}, "notes": ["The mesh of phonons stands for a supercell 12 Å wide. The electrons' smearing of 0.4 eV, with which the phonons were calculated, can hide a weak charge-density wave. For the sums over the Fermi surface, the phonons and their coupling were interpolated onto a much denser mesh.", "The resistivity that is given without an axis is the inverse of the conductivity's mean over directions, the mean free path is a mean too, and the plasma energy a root mean square.", "In our tests on 20 superconductors, λ in r²SCAN was typically 1.5 times the value inferred from experiment."], "caution": "Some of these results are doubtful; see the notes after them.", "structure": {"cell": {"a": 4.272, "c": 9.866}, "sites": [["La", "2a", 0, 0, 0], ["Rh", "2a", 0, 0, 0.3456], ["Si", "2a", 0, 0, 0.5885], ["Si", "4b", 0, 0.5, 0.2383]], "relaxed_in": "r²SCAN", "starting_structure": "a calculated one from the Materials Project"}, "values": {"resistivity_300K_microohm_cm": 30, "resistivity_by_axis_300K_microohm_cm": {"a": 29, "c": 32}, "resistivity_rise_300K_percent_per_K": 0.39, "resistivity_77K_microohm_cm": 3.6, "resistivity_of_8nm_wire_along_best_of_three_axes_300K_microohm_cm": 47, "current_weighted_mean_free_path_300K_nm": 6.3, "drude_lifetime_300K_fs": 9.1, "electronic_thermal_conductivity_by_wiedemann_franz_300K_W_per_m_K": 25, "plasma_energy_eV": 4.3, "plasma_energy_by_axis_eV": {"a": 4.4, "c": 4.0}, "root_mean_square_fermi_speed_1e6_m_per_s": 0.58, "states_of_both_spins_at_fermi_level_per_eV_per_atom": 0.37, "electron_phonon_coupling_lambda": 0.54, "transport_electron_phonon_coupling": 0.51, "phonon_energy_below_which_half_of_the_transport_coupling_lies_meV": 20, "phonon_energy_below_which_half_of_the_resistivity_at_77K_lies_meV": 17}, "measured": ["Measured: electron–phonon coupling constant 0.5 (BaNiSn3 type, by McMillan's formula).", "Measured: electron–phonon coupling constant 0.5 (BaNiSn3-type tetragonal, ceramic, by McMillan's formula, specific heat with McMillan inversion)."], "ground_state": {"method": "r²SCAN", "program": "dft", "energy_above_hull_meV_per_atom": 0, "magnetic_order": "none"}, "notes_on_the_results": {"notes": ["In μΩ cm, the resistivity is 1207 times the transport coupling, λ_tr, over the square of the plasma energy in eV, times 0.92 for how fully 300 K excites the phonons, and times 0.95 for the rest: the current favours the states that scatter least, and the bands change within kT of the Fermi level. The rise with temperature and the value at 77 K are by Ziman's formula, which at 77 K lay 10 to 80% above the full Boltzmann equation in our tests.", "The wire is a square one along a, the best of three directions at right angles, whose walls scatter every electron diffusely. Wires in other directions may differ: in our two tests on cubic metals, they gave up to 7% more in NiAl, and about twice as much in ReO₃.", "The mean free path isn't scaled to the converged plasma energy, and its convergence with the mesh for the Fermi surface wasn't checked. With an eighth of the points on the mesh for the Fermi surface, the resistivity comes out within 1%, and the wire's differs by under 1%. The full mesh's density of states is within 3% of the converged one. The phonons' own mesh wasn't refined. At q = (0.5, 0, 0.5) in the reciprocal axes of the cell that is given, where a distortion would double the primitive cell, the phonons are merely interpolated, so an instability there could be missed."]}, "run_times": {"this_property": ["r²SCAN single point, 2 runs (5 atoms): 5 s (128 k-points) and 10 s (972 k-points) on 4 vCPUs (Intel Xeon).", "r²SCAN relaxation (5 atoms, 400 k-points, 4 steps): 18 s on 4 vCPUs (Intel Xeon).", "r²SCAN DFPT electron–phonon coupling with its ground state, Boltzmann resistivity and Eliashberg equations (5 atoms, 432 k-points, 16-point q-mesh, 8,192-point fine k- and q-mesh): 28 min on 16 vCPUs (AMD EPYC).", "Together these used 7.6 vCPU-hours."]}}